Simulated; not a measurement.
{"formula": "BaZn5", "space_group": "Cmcm", "property": "optical response and colour of a metal", "method": {"name": "r²SCAN", "program": "dft", "known_error": "In our tests on 21 metals, its reflectance near 633 nm missed the measured one by 4 percentage points in the median, but by 19 to 28 in copper, TiN and AuAl₂, and in an earlier test by 38 in VN."}, "notes": ["The spectrum is that of independent particles, without local fields or spin–orbit coupling. The free electrons' damping isn't calculated, but taken as 0.1 eV. The transitions between bands are smeared by 0.1 eV, and their lifetimes, which would smooth peaks and dips, are left out.", "A reflectance is a flat surface's at normal incidence, and the colour is that of its mirror reflection in daylight. They and ε are means over polarisations. The film is free-standing and has that mean ε, and the sunlight is AM1.5G. The sphere is far smaller than the wavelength, and a value for a range is a mean over photon energy.", "The lowest plasmon is taken as the first energy at which ε₁ rises through zero with an ε₂ under 2, or under 5 if that zero is sharp. The strongest peak of energy loss can lie far higher. Over 8 eV ε₁ often grazes zero, so the plasmon can be many eV wide, and another zero could have counted. Its energy hasn't been tested against measurement."], "values": {"unscreened_plasma_energy_of_free_electrons_eV": 3.93, "least_unscreened_plasma_energy_over_polarisations_eV": 3.36, "polarisation_of_plasmon_and_onset": "along c", "lowest_plasmon_eV": 10.55, "interband_onset_eV": null, "reflectance_percent": {"450 nm": 59, "550 nm": 61, "633 nm": 58, "650 nm": 58}, "permittivity_at_633_nm": {"ε1": -0.73, "ε2": 25}, "interband_ε2": {"0.5 eV": 72, "0.75 eV": 34, "1 eV": 28, "1.25 eV": 32, "1.5 eV": 28, "2 eV": 25, "3 eV": 16, "5 eV": 3.9}, "plasmonic_quality_−ε1/ε2_at_633_nm": 0.03, "colour_CIELAB": {"L*": 82, "a*": -2, "b*": 0, "C*": 2}, "sunlight_absorbed_by_an_opaque_piece_percent": 38, "daylight_through_a_10_nm_film_percent": 17, "width_of_hyperbolic_range_eV": 0.0, "absorption_of_a_small_sphere_in_water_um2_per_um3": {"400 to 700 nm": 13, "700 to 1350 nm": 4.8}, "mean_interband_ε2_from_800_to_2500_nm": 35}, "structure": {"cell": {"a": 10.79, "b": 8.288, "c": 5.271}, "sites": [["Ba", "4c", 0, 0.1645, 0.25], ["Zn", "4c", 0, 0.5801, 0.25], ["Zn", "8e", 0.2978, 0, 0], ["Zn", "8g", 0.1942, 0.7717, 0.25]], "relaxed_in": "r²SCAN", "starting_structure": "a calculated one from the Materials Project"}, "ground_state": {"method": "r²SCAN", "program": "dft", "energy_above_hull_meV_per_atom": 0, "magnetic_order": "none"}, "notes_on_the_results": {"notes": ["The free electrons' plasma energy is 3.93 eV (3.4 along a, 3.9 along b and 4.5 along c). The plasmon is given for light polarised along c, where the crystal conducts best. That polarisation's ε₁ first rises through zero at 1.01 eV, but with an ε₂ of 24 that is too damped to count as a plasmon. The lowest zero that is sharp, or has little loss, is the plasmon at 10.55 eV.", "For light polarised along c, the ε₂ of the transitions between bands is already over 1 at 0.3 eV, the lowest energy that is looked at, so no onset is given. A clear window, in which it stays under 1 just above the plasmon, is looked for only where the plasmon lies under 5 eV.", "At 633 nm, by axis, ε is −3.6 + 20i along a, 3.5 + 28i along b and −2.1 + 26i along c. Depending on the polarisation, it reflects 57% along a, 57% along b and 59% along c, a contrast of 2 points.", "The absorption of a small sphere of it in water has no strong, clear peak between 0.5 and 5 eV, but rises to 123 μm² per μm³ by 5 eV. The sphere's plasmon needs ε₁ near −3.5 and a small ε₂.", "From 0.77 eV to 2.10 eV, ε₁ is negative for one polarisation and positive for another. But to count as hyperbolic it has to be larger in size than ε₂ in both, and no such range is 0.05 eV wide. Within that stretch it comes nearest at 1.48 eV, where ε is −5.4 + 30i along a, 4.4 + 25i along b and 0.73 + 31i along c."]}, "run_times": {"this_property": ["r²SCAN single point with independent-particle optics (12 atoms, 240 k-points, 78 empty bands): 28 min on 4 vCPUs (AMD EPYC)."]}}